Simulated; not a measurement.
{"formula": "C7H7Cl2CuN7", "space_group": "P-1", "property": "relaxed structure and formation energy", "method": {"name": "r²SCAN+rVV10", "program": "dft", "known_error": "On molecular and organic crystals with hydrogen in our tests, none with a Hubbard U, it put 14 formation energies 0.1 eV per atom below their measured enthalpies, and made volumes 5% too small, on average. Its competing phases and elements may have used any of our builds. Put on one zero, their energies agreed within 0.13 meV per atom in nine of ten, but about one magnetic run in fifty ended in another state."}, "notes": ["The hull is built from a list of measured and predicted phases of these elements, in the same method. Most of those were relaxed by a learned potential and then loosely by DFT, which in a few left the potential's cell as it was.", "In our tests the cohesive energies of 22 transition metals missed by 0.4 eV per atom on average, and a compound carries its elements' errors in proportion.", "The formation energy leaves out zero-point energy, which matters with so much hydrogen.", "The cohesive energy is relative to free atoms, and not to free molecules.", "An organic compound can lie far above the hull and still keep, since its bonds change only over high barriers.", "The groups are judged by their atoms' distances, and leave out bonds to metals.", "A label such as C1 counts that element's sites, in the structure's order.", "The formation energy is relative to fcc Cu, graphite, N₂ molecules, H₂ molecules and Cl₂ molecules.", "Our list of phases has no other structure of this formula, so none was compared.", "r²SCAN binds monovalent Cu in halides too weakly against divalent Cu and the metal, by 0.3 to 0.5 eV for each Cu atom in our tests against measurement. So it makes the real CuCl, CuBr and CuI unstable, and halides with less Cu too stable.", "Without a U, the gap in r²SCAN+rVV10 of a compound with moments on an open d shell can be several times too narrow.", "r²SCAN+rVV10 can choose the wrong magnetic order, or give one to a crystal that really has none."], "caution": "Some of these results are doubtful; see the notes after them.", "structure": {"cell": {"a": 6.998, "b": 8.844, "c": 10.189, "alpha": 110.16, "beta": 92.14, "gamma": 105.86}, "sites": [["Cu", "2i", 0.1871, 0.1978, 0.2673], ["C", "2i", 0.02, 0.8213, 0.1946], ["C", "2i", 0.2377, 0.8823, 0.2536], ["C", "2i", 0.3365, 0.774, 0.2732], ["C", "2i", 0.3647, 0.9879, 0.6318], ["C", "2i", 0.3803, 0.7007, 0.6208], ["C", "2i", 0.4715, 0.887, 0.6561], ["C", "2i", 0.463, 0.1589, 0.6673], ["N", "2i", 0.0246, 0.0427, 0.8414], ["N", "2i", 0.1881, 0.0768, 0.9112], ["N", "2i", 0.3331, 0.0475, 0.2897], ["N", "2i", 0.332, 0.0897, 0.9743], ["N", "2i", 0.384, 0.526, 0.8674], ["N", "2i", 0.4326, 0.5847, 0.7868], ["N", "2i", 0.491, 0.3547, 0.298], ["H", "2i", 0.014, 0.2942, 0.8994], ["H", "2i", 0.0697, 0.2051, 0.7253], ["H", "2i", 0.2078, 0.9313, 0.5854], ["H", "2i", 0.2257, 0.6697, 0.6417], ["H", "2i", 0.2555, 0.6408, 0.2433], ["H", "2i", 0.3794, 0.6302, 0.5087], ["H", "2i", 0.3816, 0.2382, 0.6461], ["Cl", "2i", 0.0372, 0.3346, 0.1754], ["Cl", "2i", 0.1225, 0.2879, 0.501]], "relaxed_in": "r²SCAN+rVV10", "before_relaxation": {"source": "a measured one from the Crystallography Open Database", "space_group": "P-1", "cell": {"a": 7.136, "b": 9.063, "c": 10.362, "alpha": 108.76, "beta": 94.27, "gamma": 107.29}, "sites": [["Cu", "2i", 0.1948, 0.201, 0.2679], ["C", "2i", 0.0124, 0.8317, 0.2027], ["C", "2i", 0.2319, 0.8889, 0.2596], ["C", "2i", 0.3245, 0.7831, 0.2806], ["C", "2i", 0.3674, 0.9871, 0.632], ["C", "2i", 0.3682, 0.7055, 0.6285], ["C", "2i", 0.4683, 0.8876, 0.6575], ["C", "2i", 0.4724, 0.1532, 0.6631], ["N", "2i", 0.0249, 0.0331, 0.8324], ["N", "2i", 0.1908, 0.0684, 0.9057], ["N", "2i", 0.334, 0.051, 0.2912], ["N", "2i", 0.3342, 0.086, 0.9708], ["N", "2i", 0.3862, 0.5146, 0.8544], ["N", "2i", 0.4336, 0.5806, 0.7814], ["N", "2i", 0.4951, 0.3485, 0.2976], ["H", "2i", 0.0262, 0.2703, 0.8811], ["H", "2i", 0.0663, 0.1925, 0.7273], ["H", "2i", 0.2286, 0.9422, 0.5939], ["H", "2i", 0.2397, 0.6863, 0.6616], ["H", "2i", 0.2512, 0.6688, 0.2571], ["H", "2i", 0.3412, 0.642, 0.5275], ["H", "2i", 0.4059, 0.2235, 0.646], ["Cl", "2i", 0.0543, 0.332, 0.1657], ["Cl", "2i", 0.1322, 0.284, 0.4971]]}}, "values": {"formation_energy_eV_per_atom": 0.057, "energy_above_hull_meV_per_atom": 389, "cohesive_energy_eV_per_atom": 4.55, "band_gap_eV": 1.0, "gap_is_direct": false, "least_direct_gap_eV": 1.04, "density_g_per_cm3": 1.91, "volume_Å3_per_atom": 11.74, "magnetic_order": "ferromagnetic", "kind_of_order_is_decided_in_this_method": false, "net_moment_μB_per_formula_unit": 1.0, "covalent_groups_of_non_metals_per_formula_unit": {"C7H7N7": 1}, "dimensions_of_bonding": 0, "is_polar": false, "nearest_neighbours_Å": {"C–H": 1.08, "N–N": 1.13, "C–N": 1.34, "Cu–N": 1.95, "Cu–Cl": 2.2}, "neighbours": {"Cu": "3 N (1 at 1.95, 1 at 2.12 and 1 at 2.14 Å) and 2 Cl at 2.20 and 2.34 Å [distorted CuN₃Cl₂ square pyramid]", "C1 and C5": "2 H at 1.09 to 1.10 Å (108 to 109° apart), 1 N at 1.48 Å and 1 C at 1.49 to 1.50 Å (N–C–C 107 to 108°)", "C2 and C6": "1 N at 1.34 Å and 2 C at 1.38 to 1.50 Å", "C3, C4 and C7": "1 H at 1.08 to 1.09 Å and 2 C at 1.38 to 1.39 Å (C–C–C 118 to 120°)", "N1 and N7": "1 N at 1.23 Å, 1 C at 1.48 Å (N–N–C 117 to 118°) and 1 Cu at 2.12 to 2.14 Å", "N2 and N6": "2 N at 1.13 to 1.23 Å (172° apart)", "N3": "2 C at 1.34 Å (121° apart) and 1 Cu at 1.95 Å", "N4 and N5": "1 N at 1.13 Å", "H1, H2, H3, H4, H5, H6 and H7": "1 C at 1.08 to 1.10 Å", "Cl1 and Cl2": "1 Cu at 2.20 to 2.34 Å"}, "lowest_mixture_of_other_formulas": [{"formula": "NH4Cl", "space_group": "P-43m", "share_of_atoms": 0.438, "formation_energy_eV_per_atom": -0.706, "structure_is_from": "the Materials Project"}, {"formula": "C", "share_of_atoms": 0.292}, {"formula": "N2", "space_group": "P4_2/mnm", "share_of_atoms": 0.219, "formation_energy_eV_per_atom": -0.047, "structure_is_from": "the Materials Project"}, {"formula": "Cu", "share_of_atoms": 0.034}, {"formula": "Cu3Cl4", "space_group": "I-42m", "share_of_atoms": 0.018, "formation_energy_eV_per_atom": -0.725, "structure_is_from": "OQMD"}], "energy_above_that_mixture_meV_per_atom": 389}, "measured": ["Measured at 173 K: a = 7.136 Å, b = 9.063 Å, c = 10.362 Å, α = 108.76°, β = 94.27° and γ = 107.29° (Brotherton et al., Dalton transactions, 2011; COD 7015533). The relaxed volume is 5.3% smaller. In the measured cell, the relaxed fractional coordinates put every atom but H within 0.17 Å of its measured place, and every H within 0.37 Å. A measured place of H is often rough, above all where it was found with X-rays, which hardly see H and put it too near the atom that it is bonded to.", "Measured: volume 12.40 Å³/atom (173 K, diffraction)."], "notes_on_the_results": {"notes": ["DFT reaches this structure both by itself and after a learned potential has taken the relaxation's first steps. No distortion of lower symmetry was looked for, except any that an order of spins or orbitals brings, so the crystal may be unstable against one.", "The lowest orders that were compared lie within 1 meV per magnetic atom of each other, so in this method the crystal would order only below about 10 K, if at all, unless other pairs of spins couple more strongly.", "Its volume ends 5% smaller than in the measured structure from which it began. The calculation leaves out thermal and zero-point expansion.", "The strongest bonds, judged by their lengths, form separate CuC₇N₇H₇Cl₂ groups, and the shortest contact between those is H–H at 2.33 Å. Between atoms other than H it is N–N at 3.03 Å.", "The magnetic order is undecided, since the lowest states are too close to rank with confidence.", "The band gap is indirect, from the zone-boundary point k = (0.5, −0.5, 0.5) to the zone-boundary point k = (0, 0, 0.5). Both edges of the gap belong to the minority spin. The least direct gap within one spin lies at the zone-boundary point k = (0.5, −0.5, 0.5). Here k is in the reciprocal axes of the conventional cell."]}, "run_times": {"relaxation_and_ground_state": ["The learned potential PET-MAD, first guess at the structure, which DFT may not use (48 atoms): 43 s on 4 vCPUs (AMD EPYC).", "r²SCAN+rVV10 single point, 25 runs: from 9 s (96 atoms, 6 k-points, spin-polarised, light settings) to 51 s (48 atoms, 96 k-points, spin-polarised) on 16 vCPUs, summing to 6.4 min.", "r²SCAN+rVV10 relaxation, 7 runs (spin-polarised): from 17 s (48 atoms, 24 k-points, 2 steps) to 2.9 min (48 atoms, 36 k-points, 14 steps) on 16 vCPUs, summing to 8.0 min.", "r²SCAN+rVV10 single point with band energies, 2 runs (48 atoms, 80 k-points, spin-polarised): 49 s (bands at 45 k-points) and 1.7 min (bands at 87 k-points) on 16 vCPUs.", "Together these used 4.5 vCPU-hours."]}}